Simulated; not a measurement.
{"formula": "TmMoO4Cl", "space_group": "C2/m", "property": "refractive index and optical absorption", "method": {"name": "r²SCAN by independent particles, moved to HSE06's gap, without excitons, local fields, phonons or spin–orbit coupling", "program": "our DFT code"}, "notes": ["The 4f electrons of Tm are held in the core, so every transition from or to them is missing, and the real crystal can absorb light below these onsets.", "The onsets share the error of HSE06's gap. In our tests on 25 oxides of early transition metals to which it gave 2 to 4 eV, HSE06 missed the measured gap, mostly an edge of absorption, by 0.4 eV on average, and was usually too wide.", "Coordinates of k are in the reciprocal axes of the conventional cell.", "The remaining notes are on the crystal's structure and ground state.", "Tm is calculated as trivalent, with its 4f electrons held in the core, so their moment and levels are left out. Its PAW file is pslibrary's, regenerated with an added f projector that was set by agreement with VASP.", "The gap in r²SCAN is usually too narrow, but the 4f levels that are left out, above all Pr's and Tb's, can really lie inside a wide gap, and make the real one narrower still."], "structure": {"cell": {"a": 10.124, "b": 7.128, "c": 6.766, "beta": 107.53}, "sites": [["Tm", "4i", 0.2229, 0, 0.1105], ["Mo", "4i", 0.3626, 0, 0.7314], ["O", "4i", 0.2958, 0, 0.4626], ["O", "4i", 0.456, 0, 0.1973], ["O", "8j", 0.2013, 0.3081, 0.1541], ["Cl", "4i", 0.0091, 0, 0.7648]], "relaxed_in": "r²SCAN", "starting_structure": "a calculated one from the Materials Project"}, "values": {"refractive_index_at_long_wavelengths": 1.97, "electronic_permittivity": 3.87, "refractive_index_at_589_nm": 2.02, "refractive_index_at_589_nm_by_polarisation": {"along b": 1.93, "at 3° from c": 2.05, "nearly perpendicular to the bc plane": 2.06}, "birefringence_at_long_wavelengths": 0.12, "birefringence_at_589_nm": 0.132, "abbe_number": 28, "onset_of_direct_absorption_at_1_per_μm_eV": 4.36, "onset_above_band_gap_eV": 0.63, "onset_of_direct_absorption_at_10_per_μm_eV": 5.02, "direct_absorption_at_589_nm_per_μm": 0, "efficiency_of_an_ideal_solar_cell_0.5_μm_thick_by_direct_absorption_percent": 0.0}, "ground_state": {"method": "r²SCAN", "program": "our DFT code", "energy_above_hull_meV_per_atom": 0, "magnetic_order_without_4f_moments": "none"}, "notes_on_the_results": {"notes": ["Every transition is moved up by 0.87 eV, which makes the least direct gap 4.10 eV, as in HSE06. The band gap in HSE06 is 3.74 eV, and without phonons nothing is absorbed between the two.", "The transition across r²SCAN's least direct gap, at a point near k = (0, 0, 0.08), is forbidden or nearly so: its Kane energy 2|p|²/m is under 0.01 eV. The first transition at that point whose mean Kane energy is 1 eV or more lies 1.73 eV higher.", "Some polarisation reaches 1 per μm at 4.32 eV, and at 4.55 eV all of them do, a spread of 0.23 eV. The first polarisation lies perpendicular to the bc plane and the last nearly perpendicular to the ab plane, 74° apart.", "Up to 11 eV, the mean ε₂, smoothed, has peaks of 4.8 at 6.0 eV and 5.5 at 9.7 eV."], "on_the_method": {"known_error": "We have no test with 4f electrons held in the core, and in our tests on 54 other crystals with direct gaps over 1.2 eV, it missed the refractive index measured below the gap by 3% on average."}}, "run_times": {"this_property": ["Our DFT code, HSE06 single point with band energies (14 atoms, 48 k-points, bands at 5 k-points): 93 s on 16 vCPUs (AMD EPYC).", "Our DFT code, r²SCAN single point with independent-particle optics, 2 runs (14 atoms, 72 k-points): 14 s (1 k-point for the optics, 44 empty bands) and 4.4 min (68 empty bands) on 4 vCPUs (AMD EPYC).", "Together these used 43 vCPU-minutes."]}}